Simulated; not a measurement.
{"formula": "CaAg2Zn10", "space_group": "Fmmm", "property": "relaxed structure and formation energy", "method": {"name": "r²SCAN", "program": "dft", "known_error": "On alloys and other crystals with few anions or none in our tests, it missed measured formation enthalpies by 0.05 eV per atom and volumes by 1.5% on average. Its competing phases and elements may have used any of our builds. Put on one zero, their energies agreed within 0.13 meV per atom in nine of ten, but about one magnetic run in fifty ended in another state."}, "notes": ["A learned potential took the relaxation's first steps, and DFT finished it. No distortion of lower symmetry was looked for, except any that an order of spins or orbitals brings, so the crystal may be unstable against one.", "The hull is built from a list of measured and predicted phases of these elements, in the same method. Most of those were relaxed by a learned potential and then loosely by DFT, which in a few left the potential's cell as it was.", "In our tests the cohesive energies of 22 transition metals missed by 0.4 eV per atom on average, and a compound carries its elements' errors in proportion.", "The states at the Fermi level are averaged over about 0.1 eV.", "A label such as Zn1 counts that element's sites, in the structure's order.", "The formation energy is relative to fcc Ca, fcc Ag and hcp Zn.", "Our list of phases has no other structure of this formula, so none was compared."], "structure": {"cell": {"a": 5.347, "b": 12.555, "c": 12.553}, "sites": [["Ca", "4a", 0, 0, 0], ["Ag", "8e", 0.25, 0.25, 0], ["Zn", "8d", 0.25, 0, 0.25], ["Zn", "16m", 0, 0.1074, 0.3874], ["Zn", "16m", 0, 0.1759, 0.1804]], "relaxed_in": "r²SCAN", "before_relaxation": {"source": "a calculated one from the Alexandria database", "space_group": "Fmmm", "cell": {"a": 5.484, "b": 12.58, "c": 12.777}, "sites": [["Ca", "4a", 0, 0, 0], ["Ag", "8e", 0.25, 0.25, 0], ["Zn", "8d", 0.25, 0, 0.25], ["Zn", "16m", 0, 0.1067, 0.3875], ["Zn", "16m", 0, 0.1758, 0.1793]]}}, "values": {"formation_energy_eV_per_atom": -0.113, "energy_above_hull_meV_per_atom": 72, "cohesive_energy_eV_per_atom": 1.85, "band_gap_eV": 0.0, "states_at_fermi_level_per_eV_per_atom": 0.35, "unenhanced_sommerfeld_coefficient_mJ_per_K2_per_mol_of_atoms": 0.83, "density_g_per_cm3": 7.17, "volume_Å3_per_atom": 16.21, "magnetic_order": "none", "dimensions_of_bonding": 3, "is_polar": false, "nearest_neighbours_Å": {"Zn–Zn": 2.55, "Ag–Zn": 2.64, "Ca–Zn": 3.16}, "neighbours": {"Ca": "16 Zn (4 at 3.16, 8 at 3.31 and 4 at 3.41 Å) and 4 Ag at 3.41 Å", "Ag": "8 Zn (4 at 2.64 and 4 at 2.79 Å), 2 Ag at 2.67 Å and 2 Ca at 3.41 Å [icosahedron]", "Zn1": "10 Zn (4 at 2.56, 2 at 2.67 and 4 at 2.72 Å) and 2 Ca at 3.41 Å [icosahedron]", "Zn2": "8 Zn at 2.56 to 2.93 Å, 2 Ag at 2.64 Å and 2 Ca at 3.31 Å [distorted icosahedron]", "Zn3": "11 Zn at 2.55 to 3.26 Å, 2 Ag at 2.79 Å and 1 Ca at 3.16 Å"}, "lowest_mixture_of_other_formulas": [{"formula": "Ca4Zn51", "space_group": "R-3", "share_of_atoms": 0.639, "formation_energy_eV_per_atom": -0.196, "structure_is_from": "the Materials Project"}, {"formula": "CaAg6Zn6", "space_group": "Immm", "share_of_atoms": 0.321, "formation_energy_eV_per_atom": -0.157, "structure_is_from": "OQMD"}, {"formula": "CaAgZn5", "space_group": "Pnma", "share_of_atoms": 0.041, "formation_energy_eV_per_atom": -0.245, "structure_is_by_analogy": true}], "energy_above_that_mixture_meV_per_atom": 72}, "notes_on_the_results": {"notes": ["No lower state came from starting with parallel spins."]}, "run_times": {"relaxation_and_ground_state": ["The learned potential PET-MAD, first guess at the structure, which DFT may not use (13 atoms): 11 s on 4 vCPUs (AMD EPYC).", "r²SCAN single point, 4 runs (13 atoms): from 14 s (160 k-points, spin-polarised, light settings) to 24 s (45 k-points, spin-polarised) on 4 vCPUs, summing to 69 s.", "r²SCAN single point (13 atoms, 500 k-points): 18 s on 16 vCPUs (Intel Xeon).", "r²SCAN relaxation, 2 runs (13 atoms, 5 steps): 17 s (180 k-points) and 43 s (500 k-points) on 16 vCPUs (Intel Xeon).", "r²SCAN single point with band energies (13 atoms, 256 k-points, bands at 223 k-points): 31 s on 16 vCPUs (Intel Xeon).", "Together these used 34 vCPU-minutes."]}}